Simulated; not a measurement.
{"material": "amorphous SiO₂/largely crystalline HfO₂ with an oxide layer of 50% Ce and 50% Zr", "family": "dipole layers between amorphous silica and largely crystalline hafnia", "design": {"dopant": "Ce", "codopant": "Zr", "share": 50}, "added_cations_1e14_per_cm2": {"Ce": 3.63, "Zr": 3.63}, "method": "Learned potentials made this structure. NEP89 quenched the two films, and PET-MAD relaxed them, and then, with every mass set to 25 u, melted the middle of the stack at 5000 K, held it at 3200 K for 4.5 ps, cooled it to 1400 K in 9 ps and then to 100 K, and relaxed it. r²SCAN at 500 eV (PAW, Γ point, dipole correction) then relaxed it for up to 12 steps, towards 0.12 eV/Å. Atoms tagged 0 stayed where the potentials put them, and those tagged 2 moved as one body. The undoped stacks' and crystalline oxides' values were calculated beforehand in the DFT code, with the same PAW files. A threshold shift is the vacuum step of a blank, which is the same stack with a layer of HfO₂, less this stack's.", "check_against_measurements": "This method missed its check: for six elements, differences between mean shifts were 0.32 V off, where 0.25 was allowed and predicting no change gives 0.44. That supports a large change's direction, and not its size. The other quantities are unchecked. No measured shift was compared for Ce. No measured shift was compared for Zr.", "limits": "There is no silicon channel, gate metal or fixed charge, and the layer was put at the interface by hand. The potentials have no explicit long-range electrostatics. PET-MAD's energies favour large dipoles more than r²SCAN's do, so it probably exaggerates differences between layers. The slab's free faces can set its gap. The melt's height is fixed by an assumed volume for each oxide, which the added thickness mostly repeats.", "note": "This is one small glass. Its step scatters from glass to glass by 0.6 to 1.2 V, depending on the layer, so only the mean of many is a prediction. A state's shares are as the DFT code divides it among the atoms, and another division would give other shares.", "zero_of_the_shifts": "The blank only adds HfO₂ to HfO₂, which should shift nothing, yet its vacuum step lies 0.26 ± 0.05 V from that of the stack with no layer, for an unknown cause. So the zero of these shifts is unsure by about that much, and those from the blank were mostly more negative than the measured ones.", "threshold_shift_of_all_cells_V": {"mean": -0.404, "standard_error": 0.06, "cells": 124, "mean_from_the_stack_with_no_layer": -0.144}, "r2SCAN": {"vacuum_step_hafnia_less_silica_eV": -1.671, "slab_gap_eV": 1.376, "highest_filled_state_shares": {"O": 0.93, "Si": 0.01, "Hf": 0.02, "Zr": 0.02, "Ce": 0.03}, "lowest_empty_state_shares": {"O": 0.04, "Si": 0.0, "Hf": 0.0, "Zr": 0.0, "Ce": 0.96}, "threshold_shift_V": -0.332, "largest_force_left_eV_per_angstrom": 0.118, "dopants": {"Ce": {"effective_coordination_number": 4.95, "oxygen_bond_angstrom": 2.246, "share_of_its_oxygens_on_Si": 0.58, "share_of_its_oxygens_on_Hf": 0.32}, "Zr": {"effective_coordination_number": 5.41, "oxygen_bond_angstrom": 2.092, "share_of_its_oxygens_on_Si": 0.35, "share_of_its_oxygens_on_Hf": 0.5}}, "Si_O_Si_bridges": 41, "oxygens_on_one_Si": 14, "O_O_bonds": 0}, "structure_from_the_learned_potentials": {"cell_angstrom": [10.5, 10.5, 30.0], "elements": "O O Si O Si Si Si O O O O Si O O O O O O O Si O Si O Si O Si Si O O Si O Si O O O O O Si O O Si O Si Si O O Si O O O O Si Si O O O Si O Si O O O O O O O O Si O Si Si O Hf O O Hf O Hf O O Hf O Hf O O O O O Hf Hf O O Hf O O O O Hf O O Hf O O O O O O O Hf Hf O O O O Hf O Hf O Hf Hf O O Hf Hf Hf O O Hf O O Hf O Hf O O O O Hf O Hf O O O O Zr O Zr Ce O O O O O Ce O Zr O O O Ce Zr O O O O O Ce O", "tags": "011100011011011010010101011011011011110001000101111110110001100010011101221111111222212112211211212112111122122121222221122211212222211122112121111111111111111111111111", "positions_angstrom": [[1.367, 3.552, 9.211], [0.733, 5.594, 11.021], [6.805, 4.998, 9.756], [5.075, 2.774, 11.808], [2.68, 0.043, 7.416], [1.785, 3.06, 7.715], [7.221, 2.867, 6.1], [1.486, 0.478, 17.441], [8.465, 5.62, 14.894], [1.906, 1.447, 7.648], [8.728, 8.241, 14.669], [3.632, 7.988, 12.423], [5.672, 4.278, 8.803], [9.132, 10.387, 10.92], [4.99, 7.22, 12.824], [3.459, 10.0, 8.762], [3.729, 3.913, 13.848], [0.466, 3.497, 6.79], [2.461, 7.602, 8.742], [2.66, 4.237, 15.071], [6.526, 1.433, 5.699], [4.036, 9.698, 14.859], [8.234, 2.994, 7.452], [7.525, 10.439, 10.684], [9.153, 5.465, 6.722], [6.242, 6.314, 12.338], [9.486, 8.908, 16.002], [6.089, 9.77, 6.933], [6.996, 10.029, 12.196], [8.779, 6.83, 13.859], [8.081, 5.749, 9.04], [0.052, 9.656, 10.965], [0.541, 2.947, 11.532], [5.876, 3.805, 6.313], [0.248, 1.428, 13.655], [3.428, 0.626, 15.299], [6.088, 6.097, 10.732], [1.366, 4.1, 10.74], [10.291, 7.312, 8.035], [7.688, 7.738, 7.51], [4.943, 3.433, 7.623], [1.1, 0.235, 11.519], [8.811, 6.591, 7.843], [9.366, 3.856, 6.57], [3.839, 0.305, 6.268], [3.754, 8.466, 10.89], [5.399, 0.698, 6.665], [2.894, 4.15, 11.308], [7.704, 6.979, 12.659], [6.204, 4.966, 13.213], [2.296, 7.063, 12.581], [0.757, 6.808, 12.136], [6.678, 2.619, 11.539], [5.242, 8.067, 8.723], [7.356, 3.89, 10.796], [0.928, 5.541, 17.194], [3.756, 8.474, 9.294], [8.5, 3.417, 5.18], [6.584, 8.789, 8.1], [2.689, 1.893, 12.613], [3.483, 9.268, 13.397], [1.533, 9.385, 7.119], [3.312, 3.668, 7.413], [7.314, 9.8, 9.149], [5.957, 1.827, 15.245], [0.505, 9.265, 9.512], [5.182, 1.82, 7.855], [1.103, 1.637, 12.323], [7.376, 2.304, 12.987], [3.64, 3.187, 12.394], [1.046, 8.33, 8.298], [6.934, 1.427, 10.48], [8.425, 9.607, 23.285], [4.927, 0.543, 24.813], [9.635, 1.369, 19.438], [1.294, 0.019, 19.343], [1.304, 9.349, 21.16], [5.191, 5.132, 18.619], [8.413, 9.298, 21.027], [4.956, 9.266, 21.191], [10.402, 2.752, 20.747], [10.172, 5.475, 23.004], [1.42, 4.356, 23.289], [3.175, 0.219, 23.001], [3.173, 5.467, 22.995], [4.924, 6.652, 17.337], [10.175, 0.224, 22.993], [5.372, 3.864, 16.953], [1.341, 5.502, 19.312], [6.675, 6.943, 24.386], [1.423, 0.541, 24.814], [3.593, 8.579, 15.969], [5.005, 0.182, 19.609], [1.42, 2.983, 24.764], [8.396, 3.007, 15.639], [10.218, 4.012, 19.272], [4.92, 2.985, 24.767], [8.481, 5.313, 19.536], [3.172, 2.941, 22.807], [2.416, 7.21, 18.645], [6.538, 2.716, 20.789], [8.422, 5.795, 24.82], [3.153, 9.696, 19.396], [1.49, 4.104, 21.111], [10.047, 6.571, 19.244], [4.08, 1.978, 18.806], [10.173, 8.198, 22.807], [6.674, 8.196, 22.803], [6.542, 7.743, 20.702], [10.174, 6.945, 24.392], [4.924, 5.794, 24.809], [4.715, 6.825, 20.372], [10.175, 2.948, 22.806], [8.446, 3.808, 21.159], [3.175, 6.94, 24.382], [3.174, 8.192, 22.798], [10.176, 1.691, 24.387], [6.676, 0.224, 22.996], [6.675, 1.689, 24.391], [3.327, 2.968, 20.531], [1.637, 1.667, 20.448], [8.425, 0.542, 24.813], [1.424, 9.606, 23.285], [3.174, 1.69, 24.392], [10.102, 7.96, 20.723], [5.032, 4.129, 21.023], [8.424, 8.237, 24.759], [3.104, 8.013, 20.607], [4.923, 8.235, 24.757], [8.426, 2.983, 24.761], [4.924, 4.352, 23.288], [6.675, 5.471, 22.997], [8.424, 4.358, 23.291], [5.126, 10.5, 17.526], [8.637, 4.801, 17.477], [6.958, 3.724, 19.083], [1.426, 8.235, 24.758], [4.925, 9.606, 23.285], [4.778, 1.586, 21.121], [8.332, 10.172, 18.965], [1.426, 5.794, 24.815], [3.233, 4.552, 19.132], [6.669, 2.945, 22.81], [10.203, 9.285, 19.117], [8.689, 2.667, 17.785], [10.493, 2.822, 16.905], [10.062, 4.654, 15.982], [7.438, 0.457, 14.163], [9.603, 10.457, 15.535], [5.694, 9.593, 14.933], [6.82, 6.365, 19.087], [2.878, 3.024, 16.163], [0.426, 8.166, 16.202], [1.071, 1.363, 15.637], [0.078, 8.225, 11.73], [4.506, 1.885, 16.731], [8.336, 8.791, 17.196], [6.496, 9.063, 19.131], [1.454, 6.797, 20.925], [5.886, 8.452, 16.996], [2.18, 7.208, 16.655], [7.847, 0.951, 17.48], [10.297, 6.41, 13.39], [6.95, 0.97, 19.944], [8.341, 6.72, 21.081], [2.942, 5.758, 15.496], [6.674, 3.933, 14.99], [1.089, 4.005, 14.697]]}, "structure_after_r2SCAN": {"cell_angstrom": [10.5, 10.5, 30.0], "elements": "O O Si O Si Si Si O O O O Si O O O O O O O Si O Si O Si O Si Si O O Si O Si O O O O O Si O O Si O Si Si O O Si O O O O Si Si O O O Si O Si O O O O O O O O Si O Si Si O Hf O O Hf O Hf O O Hf O Hf O O O O O Hf Hf O O Hf O O O O Hf O O Hf O O O O O O O Hf Hf O O O O Hf O Hf O Hf Hf O O Hf Hf Hf O O Hf O O Hf O Hf O O O O Hf O Hf O O O O Zr O Zr Ce O O O O O Ce O Zr O O O Ce Zr O O O O O Ce O", "tags": "011100011011011010010101011011011011110001000101111110110001100010011101221111111222212112211211212112111122122121222221122211212222211122112121111111111111111111111111", "positions_angstrom": [[1.367, 3.552, 9.211], [0.783, 5.502, 10.992], [6.82, 4.97, 9.743], [5.138, 2.683, 11.716], [2.68, 0.043, 7.416], [1.785, 3.06, 7.715], [7.221, 2.867, 6.1], [1.464, -0.019, 17.371], [8.542, 5.225, 14.727], [1.906, 1.447, 7.648], [8.656, 7.864, 14.664], [3.674, 7.857, 12.389], [5.672, 4.278, 8.803], [9.131, 10.187, 11.042], [5.067, 7.162, 12.805], [3.459, 10.0, 8.762], [3.838, 3.651, 13.857], [0.466, 3.497, 6.79], [2.461, 7.602, 8.742], [2.724, 3.932, 15.048], [6.526, 1.433, 5.699], [4.086, 9.4, 14.854], [8.234, 2.994, 7.452], [7.557, 10.379, 10.693], [9.153, 5.465, 6.722], [6.261, 6.185, 12.31], [9.488, 8.581, 15.905], [6.089, 9.77, 6.933], [6.94, 9.996, 12.18], [8.829, 6.516, 13.778], [8.081, 5.749, 9.04], [0.094, 9.547, 10.997], [0.605, 2.844, 11.538], [5.876, 3.805, 6.313], [0.323, 1.273, 13.638], [3.467, 0.311, 15.336], [6.051, 6.03, 10.711], [1.415, 4.015, 10.753], [10.291, 7.312, 8.035], [7.688, 7.738, 7.51], [4.943, 3.433, 7.623], [1.137, 0.138, 11.504], [8.811, 6.591, 7.843], [9.366, 3.856, 6.57], [3.839, 0.305, 6.268], [3.753, 8.413, 10.887], [5.399, 0.698, 6.665], [2.942, 4.043, 11.326], [7.787, 6.733, 12.56], [6.165, 4.86, 13.215], [2.39, 6.871, 12.562], [0.844, 6.678, 12.123], [6.753, 2.582, 11.523], [5.242, 8.067, 8.723], [7.399, 3.878, 10.79], [0.925, 5.189, 17.075], [3.756, 8.474, 9.294], [8.5, 3.417, 5.18], [6.584, 8.789, 8.1], [2.769, 1.738, 12.549], [3.466, 9.104, 13.392], [1.533, 9.385, 7.119], [3.312, 3.668, 7.413], [7.314, 9.8, 9.149], [5.957, 1.518, 15.153], [0.505, 9.265, 9.512], [5.182, 1.82, 7.855], [1.174, 1.529, 12.306], [7.382, 2.26, 12.995], [3.711, 3.04, 12.352], [1.046, 8.33, 8.298], [7.108, 1.407, 10.482], [8.46, 9.101, 23.2], [4.962, 0.036, 24.727], [9.635, 0.947, 19.346], [1.343, -0.444, 19.277], [1.356, 8.868, 21.072], [5.221, 4.751, 18.586], [8.415, 8.82, 20.936], [5.002, 8.786, 21.099], [10.427, 2.308, 20.649], [10.208, 4.968, 22.918], [1.456, 3.849, 23.204], [3.21, -0.287, 22.915], [3.208, 4.96, 22.909], [5.051, 6.272, 17.27], [10.21, -0.282, 22.907], [5.41, 3.499, 16.897], [1.371, 5.055, 19.196], [6.71, 6.436, 24.3], [1.458, 0.035, 24.728], [3.652, 8.224, 15.908], [5.026, -0.267, 19.538], [1.455, 2.477, 24.678], [8.372, 2.588, 15.532], [10.246, 3.559, 19.155], [4.955, 2.478, 24.682], [8.53, 4.867, 19.465], [3.208, 2.434, 22.722], [2.452, 6.785, 18.543], [6.57, 2.26, 20.7], [8.457, 5.288, 24.734], [3.199, 9.236, 19.307], [1.507, 3.638, 21.02], [10.078, 6.125, 19.156], [4.094, 1.559, 18.734], [10.208, 7.691, 22.721], [6.709, 7.69, 22.717], [6.6, 7.302, 20.613], [10.21, 6.438, 24.306], [4.959, 5.287, 24.723], [4.751, 6.363, 20.244], [10.21, 2.442, 22.72], [8.487, 3.343, 21.072], [3.21, 6.433, 24.296], [3.209, 7.686, 22.713], [10.211, 1.185, 24.302], [6.711, -0.283, 22.91], [6.71, 1.183, 24.305], [3.343, 2.526, 20.452], [1.663, 1.219, 20.339], [8.46, 0.035, 24.728], [1.459, 9.1, 23.199], [3.21, 1.183, 24.306], [10.139, 7.496, 20.636], [5.07, 3.665, 20.926], [8.459, 7.73, 24.673], [3.141, 7.543, 20.517], [4.958, 7.728, 24.671], [8.461, 2.477, 24.675], [4.959, 3.845, 23.203], [6.71, 4.964, 22.912], [8.46, 3.852, 23.205], [5.162, 10.122, 17.443], [8.64, 4.39, 17.351], [7.022, 3.25, 18.988], [1.461, 7.728, 24.672], [4.96, 9.099, 23.199], [4.793, 1.13, 21.026], [8.364, 9.77, 18.896], [1.461, 5.287, 24.729], [3.255, 4.122, 19.055], [6.704, 2.438, 22.724], [10.231, 8.854, 19.07], [8.703, 2.27, 17.68], [10.516, 2.434, 16.768], [10.103, 4.261, 15.866], [7.462, 0.317, 14.176], [9.593, 10.117, 15.376], [5.738, 9.318, 14.878], [6.868, 5.9, 19.055], [2.901, 2.691, 16.114], [0.436, 7.862, 16.083], [1.137, 0.967, 15.584], [0.206, 8.112, 11.737], [4.539, 1.566, 16.708], [8.395, 8.47, 17.134], [6.524, 8.614, 19.02], [1.499, 6.32, 20.817], [5.935, 8.106, 16.89], [2.164, 6.875, 16.576], [7.839, 0.556, 17.396], [10.38, 6.244, 13.356], [6.963, 0.498, 19.89], [8.398, 6.254, 21.01], [3.032, 5.439, 15.509], [6.686, 3.688, 14.921], [1.17, 3.776, 14.597]]}, "run_times": ["melt and quench of 2 cells with the learned potential PET-MAD, 64 runs (168 atoms): 3,961 to 6,236 s each on 4 vCPUs (AMD EPYC, Intel Xeon).", "r²SCAN relaxation, 126 runs (168 atoms): 419 to 7,261 s each on 16 vCPUs (AMD EPYC, Intel Xeon).", "HSE06 single point, 4 runs (168 atoms): 572 to 2,660 s each on 16 vCPUs (AMD EPYC, Intel Xeon).", "r²SCAN relaxation, with no result as it passed its time limit: 21,604 s on 16 vCPUs (AMD EPYC)."]}